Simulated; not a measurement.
{"material": "amorphous Hf₈₃Al₁₇ oxynitride with 5% N", "nominal_atomic_percent": {"Al": 5.93, "Hf": 28.94, "N": 3.26, "O": 61.88}, "how_its_cells_were_made": "The learned potential PET-MAD-S 1.6 cooled 6 melts of about 100 atoms (starting temperature 4300 to 4500 K) at 95 to 99 K/ps, with its pressure corrected to DFT's, to 45% of their starting temperature, and then to 300 K in a few ps. VASP, in r²SCAN+rVV10 without spin, then relaxed each glass's atoms and volume at 0 K. Springs kept the hot anions from pairing. So fast a quench leaves more disorder than a real glass has, and the composition may really crystallise or unmix.", "cells": 6, "density": {"method": "The volume that VASP's r²SCAN+rVV10 gave after the learned potential's quench.", "known_error": "It was 4% from the measured density (root mean square) in 45 oxide glasses and dense films.", "g_per_cm3": 8.8}, "thermal_conductivity": {"method": "Calculated by the harmonic theory of Allen and Feldman, in r²SCAN+rVV10 without spin, by our plane-wave PAW DFT code. That relaxed each cell's atoms again at its volume, to 0.003 eV/Å, and found its force constants by perturbation theory, at 500 eV and Γ. They were interpolated to 4×4×4 wavevectors, with the long-ranged forces of the Born charges. A mode's diffusivity sums its couplings to the others by the heat flux, and we gave that sum's delta function a Gaussian's standard deviation of 1.2 meV, which is four spacings of the lower half of the modes. The modes have Bose–Einstein statistics, and the structure is frozen at every temperature. Anharmonicity, the long free paths of sound waves, any electrons' heat and a film's interfaces are left out.", "known_error": "It usually reads low, and it failed its check on films. For about 55 bulk oxide glasses at room temperature, it gave a median 0.8 of the measured value, and 0.65 to 1.1 for eight in ten. About a quarter of those were measured as diffusivities, which we multiplied by our own heat capacities. For 19 oxide and nitride films the median was 0.8 too, but that range was 0.5 to 1.6, and it predicted the changes between one laboratory's films no better than assuming none. In–Zn and In–Ga–Zn oxides read 0.45 to 0.75, and no oxide of Hf or Zr could be checked. Other temperatures are nearly unchecked, and the cold values can be much lower still, as Si₃N₄'s was at 100 K.", "numerical_tests": "In tests on three to fourteen oxide cells each, other k-points, a higher cutoff or HSE06 moved the value at 300 K by under 2%. Twice the atoms moved Al₂O₃'s by 2%, and SiO₂'s by −1 ± 8%. VASP's force constants, with our own sum, agreed within 3% in two cells.", "at_300_k_w_per_m_k": 0.847, "its_standard_error_over_the_cells": 0.02, "by_cell_at_300_k_w_per_m_k": {"1": 0.886, "2": 0.827, "3": 0.899, "4": 0.779, "5": 0.819, "6": 0.875}, "thermal_diffusivity_at_300_k_mm2_per_s": 0.331, "by_temperature_w_per_m_k": {"100 K": 0.4, "150 K": 0.56, "200 K": 0.685, "250 K": 0.779, "300 K": 0.847, "400 K": 0.934, "500 K": 0.983, "600 K": 1.01}}, "minimum_thermal_conductivity": {"method": "Cahill and Pohl's formula, for comparison, with the speeds of sound from Voigt's averages of VASP's r²SCAN+rVV10 elastic constants. For those a learned potential proposed how the ions follow a strain.", "known_error": "For about 75 oxides and nitrides, the value at 300 K was a median 1.0 times the measured one, and 0.7 to 1.6 for eight in ten. Such cells' Young's moduli average about a fifth under the measured ones, so the speeds are probably a tenth low.", "longitudinal_and_transverse_speeds_km_per_s": [5.11, 2.66], "at_300_k_w_per_m_k": 0.98, "at_high_temperature_w_per_m_k": 1.1}, "thermodynamics": {"method": "Our harmonic sums over the same r²SCAN+rVV10 modes of our DFT code, at constant volume.", "known_error": "They weren't checked against measurements. They leave out anharmonicity, expansion, the glass transition and the configurational entropy.", "heat_capacity_j_per_g_k": {"100 K": 0.119, "150 K": 0.178, "200 K": 0.226, "250 K": 0.263, "300 K": 0.291, "400 K": 0.326, "500 K": 0.347, "600 K": 0.359}, "vibrational_entropy_at_300_k_j_per_k_and_mole_of_atoms": 19.3, "zero_point_energy_mev_per_atom": 71.0}, "vibrations": {"method": "Our sums over the same harmonic r²SCAN+rVV10 modes and Allen–Feldman diffusivities of our DFT code, with the cells pooled. A participation ratio is 1 where all atoms share a mode's energy equally.", "known_error": "They weren't checked against measurements. In four cells of various glasses, VASP's wavenumbers agreed within about 5 cm⁻¹ (root mean square). So small a cell describes the lowest band poorly, and overstates a localised mode's participation ratio.", "columns": ["per cent of the modes", "their mean diffusivity in mm²/s", "per cent of the conductivity at 300 K", "their mean participation ratio at Γ", "per cent of the infrared intensity at Γ, by the Born charges of every cell"], "by_wavenumber_per_cm": {"0 to 50": [1.5, 0.841, 5.1, 0.17, 0.2], "50 to 100": [7.7, 0.466, 14.4, 0.22, 0.7], "100 to 150": [10.0, 0.379, 14.9, 0.24, 1.4], "150 to 200": [8.6, 0.328, 10.9, 0.3, 3.0], "200 to 250": [7.4, 0.254, 7.0, 0.35, 6.9], "250 to 300": [6.6, 0.271, 6.3, 0.34, 11.2], "300 to 350": [6.4, 0.298, 6.4, 0.35, 12.3], "350 to 400": [6.6, 0.315, 6.5, 0.35, 12.0], "400 to 450": [6.9, 0.319, 6.4, 0.34, 10.8], "450 to 500": [6.9, 0.304, 5.7, 0.34, 9.7], "500 to 550": [6.7, 0.305, 5.0, 0.34, 9.2], "550 to 600": [5.9, 0.291, 3.8, 0.3, 7.2], "600 to 650": [4.5, 0.289, 2.6, 0.29, 4.4], "650 to 700": [3.8, 0.303, 2.1, 0.29, 3.4], "700 to 750": [3.8, 0.253, 1.5, 0.25, 2.5], "750 to 800": [3.3, 0.191, 0.9, 0.18, 2.2], "800 to 850": [2.3, 0.138, 0.4, 0.11, 1.4], "850 to 900": [0.9, 0.08, 0.1, 0.06, 0.7], "900 to 950": [0.4, 0.04, 0.0, 0.02, 0.8], "950 to 1000": [0.1, 0.018, 0.0, 0.02, 0.2]}}, "dielectric_response": {"method": "Perturbation theory in r²SCAN+rVV10 by our DFT code, on a shifted 2×2×2 mesh, with the ions' part from the harmonic modes at Γ. One soft mode can dominate that part in a cell, so these are medians over every cell.", "known_error": "These weren't themselves checked against measurements. In 356 oxide cells both constants were a median 2% above those of a method in VASP, whose static constant erred by about 25% against measured oxides. That one was 1.6 to 1.8 times too high for five of nine films with much La or Zr, and only 0.4 to 0.6 of the four highest measured constants, those of Nb₂O₅, SrTa₂O₆, LaLuO₃ and a bismuth borate.", "electronic_dielectric_constant": 4.34, "static_dielectric_constant": 19.1, "mean_born_charges_e": {"Al": 3.06, "Hf": 4.94, "N": -2.97, "O": -2.45}}, "run_times": ["r²SCAN+rVV10 relaxation, perturbation theory with a field and Allen–Feldman sums in our DFT code, 6 runs (98 to 103 atoms): 756 to 903 s each on 16 vCPUs (AMD EPYC)."]}